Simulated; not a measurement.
{"step": "CH3CH2OH* → CH3CHOH* + H*", "covered_by": "PF3*, 3 in the cell, or 3.0 a nm²", "face": "Rh(111)", "about": "Part of a network of reactions for the thermal atomic layer deposition of Rh on itself. The slab was cut from the crystal at rev-vdW-DF2's lattice (a = 3.811 Å), and is 6.6 Å thick, with its lowest 50% of atoms held. In rev-vdW-DF2's tests of this slab with Cl, CO and an adatom, a finer k-mesh than the energies' moved an energy of adsorption by up to 0.01 eV (0.6%), a wider cell (where the site was the same) by 0.04 eV (2.1%), and more held layers by 0.06 eV (3.0%), where the percentages are of those energies' mean size. The clean slab has no moment in rev-vdW-DF2, but r²SCAN+rVV10 has a magnetic state that is 3 meV an atom lower, which isn't used.", "method": "Plane-wave PAW DFT in our DFT code. rev-vdW-DF2 made the structures and vibrations, from starts that learned potentials proposed, and r²SCAN+rVV10, optB88-vdW and RPBE are single points on those structures. optB88-vdW is close kin to rev-vdW-DF2, so their agreement shows little. RPBE has no dispersion, so it binds large fragments too weakly, to the slab and to each other. A star marks what is adsorbed. Energies are electronic, with no zero-point energy unless they say so. PET-MAD ran with D3 dispersion. The slab is Rh64, with its lowest 32 atoms held, in a cell of 1.01 nm² by 25 Å, with a dipole correction. Its k-mesh is 2×2 shifted for structures and 3×3 shifted for energies, which are extrapolated from a Gaussian smearing of 0.2 eV. Each energy had a search for lower electronic states. rev-vdW-DF2's also tested for a magnet, and the other methods have spin only where it found one. In a bond or a structure the slab's atoms are marked (s) and the layer's (l), and z is from the slab's highest atom under the layer alone. Atoms count as bonded within 1.22 times the sum of their covalent radii plus 0.1 Å, and hollows of different stacking aren't told apart. Wavenumbers are with the slab held still, so by the reduced mass the stretch of a bond to one of its atoms is too low, by up to about half where that atom is much the lighter. The layer is held still too, so the stretch of a heavy atom's bond to one of its light atoms can be several times too low. The layer's copies are spectators, and whatever the equation names is added to them. Every structure has that same count, which stay whole on the slab but are arranged anew, and its energy is taken against the layer alone, as its own search arranged it, which needn't be the lowest way. What is added can squeeze the spectators into the rest of a small cell, which can cost more than on a wide face at this coverage. Only a metal atom that is added, bare or in a complex, may bond to spectators, and not if one of its ligands is their like. Any other bond to one counts as another species, and so as another step. Whether such a layer would form, or last at a process's temperature, isn't tested here. Each reactant and product is at its lowest found, in a cell of its own with the whole layer.", "the_layer_alone_in_rev-vdW-DF2": {"copies_by_their_bonds": {"P to 1 Rh": 3}}, "search": "The learned potential PET-MAD began 18 scans and 40 guesses with the bonds half made, tried tops in 64 further arrangements of the spectators, and refined the lowest. DFT tried 3 of its lowest paths, and a lower one may exist. Moves between sites, of the spectators too, are taken to be faster than the step.", "known_errors": ["Against 15 barriers of small molecules on Ru, Rh, Ir and NiAl, derived from measurements (three are those of functionals that match molecular beams, one of them RPBE), the mean absolute error was 0.41 eV (46% of the mean size) in rev-vdW-DF2, 0.50 (55%) in r²SCAN+rVV10, 0.35 (39%) in optB88-vdW and 0.16 (18%) in RPBE. On average rev-vdW-DF2 put the 7 from the gas 0.56 eV (77%) too low, the 5 splittings on the surface 0.29 eV (31%) too low and the 3 recombinations 0.28 eV (22%) too high. In rev-vdW-DF2, 29 differences between them of over 0.2 eV (0.87 on average) were 58% off, and 86% had the right sign. So rev-vdW-DF2 missed our pass mark (0.2 eV and 25%, with differences under 50% off and 85% right in sign). RPBE met it. Trends between faces are barely tested. No measured case had a halogen, a precursor or a large ligand, or was on Mo or a silicide.", "That check is of clean faces. Among spectators only two values were checked, water's binding among O on Ru and CO's barrier to burning among O on Rh (with 0.44 of a layer, against the measured 0.5), and the mean absolute error was 0.18 eV (20% of the mean size) in rev-vdW-DF2, 0.33 (37%) in r²SCAN+rVV10, 0.18 (21%) in optB88-vdW and 0.27 (30%) in RPBE. These are too few for a pass.", "A lower arrangement may exist. A fragment that is no step's reactant has seldom had such a start.", "Of 161 random states and tops on covered faces, a search twice as long from another seed found one lower by over 0.1 eV for 29 (18%), by 1.12 eV at most, and only a higher one for 25. It found one for 1 of the 2 that had none.", "In 14 random cases with no spin in the narrower cells, VASP's r²SCAN+rVV10 gave the saddles' heights over their two ends within 0.008 eV of this program's on average (1.0% of their mean size), and 0.04 eV at worst."], "outcome": "The top is a saddle that was converged on DFT's forces, with a negative curvature along its mode. DFT relaxations from its two sides gave the structures before and after it. Those could stop at 0.05 eV/Å, so either may be a shelf and no true minimum.", "top_above_the_reactants_eV": {"covered": {"rev-vdW-DF2": 0.63, "r²SCAN+rVV10": 0.63, "optB88-vdW": 0.74, "RPBE": 0.75, "range": "0.12 eV, 17% of their mean size (0.11 eV without RPBE)"}, "clean": {"rev-vdW-DF2": 0.68, "r²SCAN+rVV10": 0.71, "optB88-vdW": 0.77, "RPBE": 0.73}}, "top_above_the_free_molecule_eV": {"covered": {"rev-vdW-DF2": -0.24, "r²SCAN+rVV10": -0.45, "optB88-vdW": -0.25, "RPBE": 0.89, "range": "1.34 eV, 293% of their mean size (0.21 eV without RPBE)", "signs": "differ, but only by RPBE's"}, "clean": {"rev-vdW-DF2": -0.08, "r²SCAN+rVV10": -0.24, "optB88-vdW": -0.04, "RPBE": 0.78}}, "top_above_the_products_eV": {"covered": {"rev-vdW-DF2": 0.8, "r²SCAN+rVV10": 0.88, "optB88-vdW": 0.81, "RPBE": 0.69, "range": "0.19 eV, 24% of their mean size (0.08 eV without RPBE)"}, "clean": {"rev-vdW-DF2": 0.81, "r²SCAN+rVV10": 0.94, "optB88-vdW": 0.81, "RPBE": 0.61}}, "reaction_energy_eV": {"covered": {"rev-vdW-DF2": -0.17, "r²SCAN+rVV10": -0.25, "optB88-vdW": -0.08, "RPBE": 0.06, "range": "0.31 eV, 221% of their mean size (0.17 eV without RPBE)", "signs": "differ, but only by RPBE's"}, "clean": {"rev-vdW-DF2": -0.14, "r²SCAN+rVV10": -0.23, "optB88-vdW": -0.05, "RPBE": 0.11}}, "rise_of_the_top_from_the_clean_face_eV": {"rev-vdW-DF2": -0.17, "r²SCAN+rVV10": -0.21, "optB88-vdW": -0.2, "RPBE": 0.11, "range": "0.32 eV, 186% of their mean size (0.04 eV without RPBE)", "signs": "differ, but only by RPBE's"}, "rates": {"about": "By transition-state theory, at kT/h over the highest in free energy of the top and the two sides, with no tunnelling, diffusion or count of equivalent paths. Where two fragments meet, a constant is per site, and is to be multiplied by both coverages. The adsorbate's atoms vibrate harmonically on a rigid slab, with imaginary modes and those under 50 cm⁻¹ raised to that, which understates the entropy of what is loosely bound. They leave out the layer's own vibrations and the entropy of its arrangements.", "°C": [200, 300, 400], "forward": {"rev-vdW-DF2_zero_point_change_to_the_top_eV": -0.17, "rev-vdW-DF2_prefactor_over_the_top_at_300_°C_per_s": "3.6e+12", "log10_rate_constant_per_s": {"rev-vdW-DF2": [7.6, 8.5, 9.2], "r²SCAN+rVV10": [7.6, 8.5, 9.2], "optB88-vdW": [6.4, 7.6, 8.4], "RPBE": [6.3, 7.5, 8.3], "range": [1.3, 1.0, 0.9], "range_without_RPBE": [1.2, 0.9, 0.8]}}, "backward": {"rev-vdW-DF2_zero_point_change_to_the_top_eV": -0.01, "rev-vdW-DF2_prefactor_over_the_top_at_300_°C_per_s": "2.4e+13", "log10_rate_constant_per_s": {"rev-vdW-DF2": [4.9, 6.5, 7.6], "r²SCAN+rVV10": [4.1, 5.8, 7.0], "optB88-vdW": [4.8, 6.3, 7.4], "RPBE": [6.1, 7.5, 8.4], "range": [2.0, 1.7, 1.4], "range_without_RPBE": [0.8, 0.7, 0.6]}}, "from_the_gas": {"about": "Of an ideal gas that is trapped at every collision, and then either leaves or takes this step, on 15 sites a nm². It assumes a free way to where the path begins, which may be a ready hole in the layer, so the real chance may be orders of magnitude lower.", "collisions_per_site_and_s_at_10_Pa": [12000.0, 11000.0, 10000.0], "log10_chance_per_collision_if_the_way_in_is_free": {"rev-vdW-DF2": [-0.7, -1.2, -1.5], "r²SCAN+rVV10": [0.0, -0.1, -0.3], "optB88-vdW": [-0.7, -1.2, -1.5], "RPBE": [-12.7, -11.1, -10.0], "range": [12.7, 11.0, 9.7], "range_without_RPBE": [0.7, 1.1, 1.2]}}}, "in_rev-vdW-DF2": {"apart": {"CH3CH2OH*": "O to 1 Rh", "CH3CHOH*": "C to 1 Rh; O to 1 Rh", "H*": "H to 3 Rh"}, "along_the_path": {"before": {"eV_against_the_top_on_the_structures_mesh": -0.58, "parting_C5–H6_Å": 1.11, "bonded": "O to 1 Rh"}, "top": {"eV_against_the_top_on_the_structures_mesh": 0.0, "parting_C5–H6_Å": 1.5, "bonded": "C to 1 Rh; H to 1 Rh; O to 1 Rh"}, "after": {"eV_against_the_top_on_the_structures_mesh": -0.68, "parting_C5–H6_Å": 2.49, "bonded": "C to 1 Rh; H to 3 Rh; O to 1 Rh"}}, "at_the_top": {"bonds_to_the_slab_Å": {"C5–Rh(s)": [2.29], "H6–Rh(s)": [1.65], "O8–Rh(s)": [2.39]}, "own_bonds_Å": {"C1–H2": 1.1, "C1–H3": 1.1, "C1–H4": 1.1, "C1–C5": 1.52, "C5–H7": 1.1, "C5–O8": 1.42, "O8–H9": 0.98}, "bader_charge_e": 0.1, "bader_charges_e": {"C1": 0.02, "H2": 0.04, "H3": 0.02, "H4": 0.03, "C5": 0.36, "H6": -0.0, "H7": 0.08, "O8": -1.04, "H9": 0.58}, "work_function_eV": {"the_layer_alone": 5.61, "with_it": 5.03}, "wavenumbers_cm-1": "886i 72 86 123 182 238 251 352 455 513 575 818 925 1016 1049 1089 1238 1335 1354 1427 1433 1808 2936 2976 3004 3024 3525", "to_the_nearest_spectators_Å": ["H9–F(l) 2.29", "H9–F(l) 2.51", "H7–F(l) 3.06"], "structure_Å": "C1 0.00 0.00 3.29; H2 -0.67 -0.87 3.22; H3 1.04 -0.36 3.28; H4 -0.19 0.51 4.25; C5 -0.29 0.95 2.14; H6 0.36 0.00 1.18; H7 -1.33 1.29 2.15; O8 0.52 2.12 2.15; H9 1.44 1.88 2.41; Rh(s) -0.59 0.48 -0.07; Rh(s) 0.75 2.78 -0.13; F(l) 3.46 0.94 2.91; F(l) 2.68 3.99 2.96; F(l) -2.55 3.99 2.92"}}, "notes": ["In RPBE the reactant lies above the free molecule at this structure, so barriers and rates from that state mean little there."], "doubts": ["The barrier to getting through the layer from the gas has no estimate here, and may be what limits this step."], "run_times": ["a search for a fragment's layers with the learned potential PET-MAD (96 atoms): 1,648 s on 16 vCPUs (AMD EPYC).", "anneals by molecular dynamics, and relaxations with a learned potential, and not DFT (76 atoms): 96 s on one shared H100.", "relaxations with a learned potential, and not DFT (76 atoms): 1 s on one shared H100.", "rev-vdW-DF2 relaxation of a slab in our DFT code, 4 runs (76 atoms): 60 to 144 s each on 16 vCPUs (AMD EPYC).", "rev-vdW-DF2 single point on a slab in our DFT code, with a search for lower electronic states, 4 runs (76 to 85 atoms): 34 to 781 s each on 16 vCPUs (AMD EPYC, Intel Xeon).", "a search for a fragment's poses with the learned potential PET-MAD (73 atoms): 533 s on 16 vCPUs (AMD EPYC).", "a search for a step's saddles with the learned potential PET-MAD, 2 runs (73 to 85 atoms): 843 to 1,586 s each on 16 vCPUs (AMD EPYC).", "a search for a fragment's poses among spectators with the learned potential PET-MAD (85 atoms): 486 s on 16 vCPUs (AMD EPYC).", "rev-vdW-DF2 search for a saddle and its ends in our DFT code, with the learned potential PET-MAD choosing the steps (85 atoms): 1,400 s on 16 vCPUs (AMD EPYC).", "r²SCAN+rVV10 single point on a slab in our DFT code, with a search for lower electronic states, 2 runs (76 to 85 atoms): 227 to 280 s each on 16 vCPUs (AMD EPYC).", "optB88-vdW single point on a slab in our DFT code, with a search for lower electronic states, 2 runs (76 to 85 atoms): 54 to 82 s each on 16 vCPUs (AMD EPYC).", "RPBE single point on a slab in our DFT code, with a search for lower electronic states, 2 runs (76 to 85 atoms): 60 to 164 s each on 16 vCPUs (AMD EPYC, Intel Xeon).", "rev-vdW-DF2 force constants of an adsorbate by finite differences in our DFT code, 2 runs (85 atoms): 556 to 753 s each on 16 vCPUs (AMD EPYC, Intel Xeon)."]}